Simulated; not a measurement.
{"material": "amorphous SiO₂/largely crystalline HfO₂ with an oxide layer of 75% Li and 25% Pr", "family": "dipole layers between amorphous silica and largely crystalline hafnia", "design": {"dopant": "Pr", "codopant": "Li", "share": 75}, "added_cations_1e14_per_cm2": {"Li": 5.44, "Pr": 1.81}, "method": "Learned potentials made this structure. NEP89 quenched the two films, and PET-MAD relaxed them, and then, with every mass set to 25 u, melted the middle of the stack at 5000 K, held it at 3200 K for 4.5 ps, cooled it to 1400 K in 9 ps and then to 100 K, and relaxed it. r²SCAN in our DFT code at 500 eV (PAW, Γ point, dipole correction) then relaxed it for up to 12 steps, towards 0.12 eV/Å. Atoms tagged 0 stayed where the potentials put them, and those tagged 2 moved as one body. The undoped stacks' and crystalline oxides' values were calculated beforehand in our DFT code, with the same PAW files. A threshold shift is the vacuum step of a blank, which is the same stack with a layer of HfO₂, less this stack's. The learned potential is poor for open 4f shells, so it melted La in place of Pr, and only the DFT relaxation tells the two apart. There Pr is trivalent, with its 4f electrons held in the core, so their levels are left out of the gap.", "check_against_measurements": "This method missed its check: for six elements, differences between mean shifts were 0.32 V off, where 0.25 was allowed and predicting no change gives 0.44. That supports a large change's direction, and not its size. The other quantities are unchecked. No measured shift was compared for Li. No measured shift was compared for Pr.", "limits": "There is no silicon channel, gate metal or fixed charge, and the layer was put at the interface by hand. The potentials have no explicit long-range electrostatics. PET-MAD's energies favour large dipoles more than r²SCAN's do, so it probably exaggerates differences between layers. The slab's free faces can set its gap. The melt's height is fixed by an assumed volume for each oxide, which the added thickness mostly repeats.", "note": "This is one small glass. Its step scatters from glass to glass by 0.6 to 1.2 V, depending on the layer, so only the mean of many is a prediction. A state's shares are as our DFT code divides it among the atoms, and another division would give other shares.", "caution": "Some of these results are doubtful; see the notes after them.", "zero_of_the_shifts": "The blank only adds HfO₂ to HfO₂, which should shift nothing, yet its vacuum step lies 0.26 ± 0.05 V from that of the stack with no layer, for an unknown cause. So the zero of these shifts is unsure by about that much, and those from the blank were mostly more negative than the measured ones.", "threshold_shift_of_all_cells_V": {"mean": -0.906, "standard_error": 0.068, "cells": 128, "mean_from_the_stack_with_no_layer": -0.641}, "r2SCAN": {"vacuum_step_hafnia_less_silica_eV": -0.628, "slab_gap_eV": 4.052, "highest_filled_state_shares": {"O": 0.9, "Si": 0.0, "Hf": 0.04, "Li": 0.01, "Pr": 0.06}, "lowest_empty_state_shares": {"O": 0.51, "Si": 0.04, "Hf": 0.38, "Li": 0.02, "Pr": 0.05}, "threshold_shift_V": -0.965, "largest_force_left_eV_per_angstrom": 0.076, "dopants": {"Li": {"effective_coordination_number": 3.2, "oxygen_bond_angstrom": 2.009, "share_of_its_oxygens_on_Si": 0.58, "share_of_its_oxygens_on_Hf": 0.58}, "Pr": {"effective_coordination_number": 4.82, "oxygen_bond_angstrom": 2.35, "share_of_its_oxygens_on_Si": 0.4, "share_of_its_oxygens_on_Hf": 0.7}}, "Si_O_Si_bridges": 42, "oxygens_on_one_Si": 12, "O_O_bonds": 0}, "structure_from_the_learned_potentials": {"cell_angstrom": [10.5, 10.5, 28.0], "elements": "O O O Si O O Si O O Si Si Si O O Si Si O Si O Si O Si Si Si O O Si O Si O O O Si Si O O Si O O Si O O Si O O O O O O O O O O Si O Si Si O O Si O O O O O O O O Si O O O O O O O Hf Hf Hf Hf Hf Hf O Hf O Hf O O O O Hf O Hf O O O Hf O O Hf O O O O O O Hf Hf O O O O Hf Hf O O O O O O O O O O Hf O O O O O Hf Hf Hf Hf O Hf O Hf O O O O O Hf O Li Pr Li O O Li O O Li Li Li Pr O", "tags": "10010000100000111011110111110010001010000100001011110011000110000111010121122221211111121222112222112211111121212121211121222121221122221212122111111111111111", "positions_angstrom": [[10.221, 9.444, 14.832], [1.394, 6.51, 7.568], [8.62, 4.161, 5.311], [1.672, 4.045, 12.002], [8.257, 10.079, 8.85], [5.277, 7.773, 5.783], [3.845, 8.242, 6.35], [9.301, 0.424, 6.749], [5.085, 8.49, 10.152], [4.896, 7.31, 9.061], [1.675, 0.043, 8.936], [8.517, 4.153, 8.439], [9.757, 8.275, 7.482], [2.667, 0.768, 7.899], [8.213, 9.893, 10.505], [6.251, 1.774, 11.413], [4.665, 1.268, 11.807], [6.628, 7.547, 6.636], [4.155, 6.123, 9.913], [1.209, 10.044, 15.069], [3.762, 2.324, 9.731], [5.948, 8.258, 11.499], [4.367, 3.67, 6.354], [2.332, 7.563, 13.667], [9.599, 9.877, 11.272], [9.326, 6.114, 11.955], [9.979, 5.677, 10.54], [3.071, 7.458, 12.185], [2.022, 5.938, 6.186], [6.277, 7.185, 8.203], [5.542, 6.624, 11.983], [3.202, 4.806, 6.219], [3.911, 0.792, 6.889], [8.727, 9.536, 7.4], [6.302, 2.549, 9.953], [3.847, 7.892, 7.954], [9.064, 8.429, 15.268], [3.892, 2.138, 5.931], [4.679, 3.568, 7.943], [0.535, 7.675, 8.289], [0.061, 2.708, 6.48], [6.805, 2.772, 12.526], [7.195, 4.681, 5.981], [7.486, 8.92, 6.569], [1.434, 8.998, 8.533], [0.747, 5.16, 5.469], [5.649, 9.949, 15.2], [3.81, 9.864, 6.108], [10.464, 6.964, 9.662], [7.155, 0.473, 11.132], [7.503, 8.42, 10.994], [2.155, 2.481, 11.798], [7.202, 4.192, 7.519], [10.064, 4.243, 6.13], [5.529, 9.132, 12.734], [3.926, 6.226, 11.545], [5.148, 2.332, 8.871], [7.341, 6.294, 5.92], [0.371, 0.977, 8.735], [3.225, 1.546, 10.997], [2.316, 0.261, 10.466], [2.702, 7.331, 5.596], [9.688, 4.899, 7.582], [8.979, 2.593, 8.555], [5.714, 4.137, 5.503], [0.756, 4.669, 10.781], [3.125, 4.882, 12.019], [8.644, 4.9, 9.877], [9.943, 1.676, 7.604], [3.305, 6.756, 14.7], [5.21, 1.019, 7.885], [2.256, 9.136, 14.164], [10.156, 0.736, 22.689], [8.196, 7.98, 13.994], [8.284, 9.095, 16.538], [1.407, 3.129, 20.673], [3.159, 4.546, 21.154], [1.407, 1.884, 22.261], [8.412, 7.128, 22.264], [4.151, 2.824, 16.464], [6.659, 4.548, 21.154], [8.478, 3.245, 18.418], [10.283, 2.525, 17.219], [10.353, 5.834, 17.354], [10.448, 4.664, 15.559], [9.812, 5.759, 14.003], [4.738, 1.179, 17.384], [8.418, 8.378, 20.682], [10.086, 9.823, 19.006], [1.408, 5.657, 20.874], [10.159, 9.793, 21.167], [1.41, 8.378, 20.681], [1.258, 8.862, 18.384], [10.264, 4.328, 19.025], [10.162, 8.425, 22.644], [3.158, 8.427, 22.637], [8.408, 1.882, 22.259], [3.156, 3.179, 22.629], [0.855, 6.97, 13.542], [0.253, 2.671, 15.243], [10.157, 3.178, 22.634], [4.907, 0.408, 20.87], [6.841, 7.235, 17.99], [4.257, 8.194, 16.76], [6.675, 4.208, 19.112], [1.784, 5.015, 17.552], [3.255, 6.345, 16.736], [7.145, 3.256, 14.514], [4.91, 5.661, 20.866], [6.585, 9.552, 19.003], [6.656, 3.178, 22.625], [9.683, 6.999, 15.73], [3.156, 9.795, 21.163], [6.363, 5.268, 17.551], [3.163, 5.984, 22.682], [6.921, 3.366, 16.647], [8.41, 0.405, 20.875], [7.981, 1.422, 18.385], [9.988, 7.374, 18.571], [3.168, 9.366, 18.972], [3.158, 0.738, 22.685], [8.782, 2.21, 14.804], [1.406, 0.406, 20.876], [4.905, 3.135, 20.671], [6.658, 9.796, 21.163], [1.542, 7.373, 17.116], [6.66, 5.985, 22.682], [2.172, 2.693, 16.207], [8.414, 3.129, 20.673], [8.41, 5.658, 20.87], [8.403, 8.614, 18.556], [5.044, 8.185, 18.595], [4.906, 1.884, 22.255], [4.911, 7.131, 22.26], [10.159, 5.983, 22.687], [10.16, 4.544, 21.159], [3.42, 3.165, 18.494], [1.41, 7.13, 22.265], [4.486, 6.251, 18.389], [6.661, 8.427, 22.634], [1.604, 10.061, 16.656], [4.909, 8.383, 20.678], [6.656, 0.738, 22.683], [1.476, 3.217, 18.271], [5.328, 2.32, 14.862], [5.047, 0.326, 13.658], [5.76, 7.949, 14.702], [0.315, 0.333, 12.288], [1.059, 0.985, 14.335], [0.69, 4.029, 13.307], [4.693, 1.932, 19.196], [7.833, 5.052, 14.015], [8.431, 5.19, 17.405], [3.587, 10.165, 16.97], [7.475, 5.258, 12.063], [9.086, 8.168, 12.212], [6.883, 0.753, 16.582], [4.709, 4.858, 16.27]]}, "structure_after_r2SCAN": {"cell_angstrom": [10.5, 10.5, 28.0], "elements": "O O O Si O O Si O O Si Si Si O O Si Si O Si O Si O Si Si Si O O Si O Si O O O Si Si O O Si O O Si O O Si O O O O O O O O O O Si O Si Si O O Si O O O O O O O O Si O O O O O O O Hf Hf Hf Hf Hf Hf O Hf O Hf O O O O Hf O Hf O O O Hf O O Hf O O O O O O Hf Hf O O O O Hf Hf O O O O O O O O O O Hf O O O O O Hf Hf Hf Hf O Hf O Hf O O O O O Hf O Li Pr Li O O Li O O Li Li Li Pr O", "tags": "10010000100000111011110111110010001010000100001011110011000110000111010121122221211111121222112222112211111121212121211121222121221122221212122111111111111111", "positions_angstrom": [[10.543, 9.228, 14.596], [1.394, 6.51, 7.568], [8.62, 4.161, 5.311], [1.78, 3.968, 11.886], [8.257, 10.079, 8.85], [5.277, 7.773, 5.783], [3.845, 8.242, 6.35], [9.301, 0.424, 6.749], [5.096, 8.456, 10.177], [4.896, 7.31, 9.061], [1.675, 0.043, 8.936], [8.517, 4.153, 8.439], [9.757, 8.275, 7.482], [2.667, 0.768, 7.899], [8.246, 9.847, 10.498], [6.322, 1.75, 11.373], [4.749, 1.226, 11.768], [6.628, 7.547, 6.636], [4.233, 6.048, 9.838], [1.496, 9.877, 14.94], [3.781, 2.312, 9.734], [6.009, 8.164, 11.483], [4.367, 3.67, 6.354], [2.593, 7.418, 13.595], [9.641, 9.809, 11.246], [9.496, 6.056, 11.947], [10.075, 5.628, 10.506], [3.206, 7.345, 12.064], [2.022, 5.938, 6.186], [6.277, 7.185, 8.203], [5.662, 6.505, 11.901], [3.202, 4.806, 6.219], [3.911, 0.792, 6.889], [8.727, 9.536, 7.4], [6.342, 2.519, 9.91], [3.847, 7.892, 7.954], [9.348, 8.309, 15.166], [3.892, 2.138, 5.931], [4.679, 3.568, 7.943], [0.535, 7.675, 8.289], [0.061, 2.708, 6.48], [6.948, 2.785, 12.416], [7.195, 4.681, 5.981], [7.486, 8.92, 6.569], [1.434, 8.998, 8.533], [0.747, 5.16, 5.469], [5.797, 9.767, 15.275], [3.81, 9.864, 6.108], [10.491, 6.947, 9.651], [7.203, 0.428, 11.14], [7.547, 8.362, 10.944], [2.213, 2.397, 11.757], [7.202, 4.192, 7.519], [10.064, 4.243, 6.13], [5.632, 8.992, 12.759], [4.051, 6.102, 11.468], [5.148, 2.332, 8.871], [7.341, 6.294, 5.92], [0.371, 0.977, 8.735], [3.292, 1.471, 10.982], [2.383, 0.202, 10.431], [2.702, 7.331, 5.596], [9.688, 4.899, 7.582], [8.979, 2.593, 8.555], [5.714, 4.137, 5.503], [0.863, 4.614, 10.669], [3.251, 4.758, 11.927], [8.694, 4.879, 9.887], [9.943, 1.676, 7.604], [3.623, 6.591, 14.556], [5.21, 1.019, 7.885], [2.577, 8.993, 14.068], [10.566, 0.508, 22.559], [8.335, 7.975, 13.972], [8.728, 9.101, 16.445], [1.817, 2.902, 20.543], [3.569, 4.319, 21.025], [1.816, 1.656, 22.131], [8.822, 6.901, 22.134], [4.52, 2.654, 16.36], [7.068, 4.32, 21.024], [8.83, 3.041, 18.344], [10.636, 2.302, 17.13], [10.694, 5.66, 17.266], [10.808, 4.504, 15.493], [10.092, 5.586, 13.947], [5.123, 1.036, 17.272], [8.828, 8.15, 20.552], [10.507, 9.646, 18.88], [1.818, 5.429, 20.744], [10.569, 9.565, 21.037], [1.82, 8.151, 20.551], [1.67, 8.685, 18.218], [10.646, 4.13, 18.898], [10.572, 8.197, 22.514], [3.568, 8.199, 22.507], [8.818, 1.654, 22.129], [3.566, 2.952, 22.5], [1.125, 6.802, 13.524], [0.553, 2.509, 15.195], [10.567, 2.95, 22.505], [5.317, 0.181, 20.741], [7.19, 7.107, 17.654], [4.54, 7.951, 16.642], [7.061, 4.047, 18.983], [2.139, 4.841, 17.462], [3.596, 6.127, 16.626], [7.416, 3.133, 14.414], [5.32, 5.433, 20.736], [6.963, 9.328, 18.89], [7.065, 2.95, 22.495], [9.899, 6.85, 15.636], [3.566, 9.567, 21.034], [6.738, 5.104, 17.408], [3.573, 5.756, 22.553], [7.19, 3.182, 16.516], [8.82, 0.177, 20.745], [8.314, 1.232, 18.266], [10.32, 7.212, 18.434], [3.566, 9.131, 18.854], [3.567, 0.511, 22.556], [9.047, 2.067, 14.697], [1.816, 0.179, 20.746], [5.315, 2.907, 20.541], [7.067, 9.568, 21.033], [1.87, 7.181, 16.955], [7.069, 5.757, 22.552], [2.524, 2.535, 16.085], [8.824, 2.902, 20.543], [8.82, 5.43, 20.741], [8.805, 8.517, 18.419], [5.409, 7.991, 18.457], [5.316, 1.657, 22.125], [5.321, 6.903, 22.131], [10.568, 5.755, 22.557], [10.569, 4.317, 21.029], [3.799, 3.018, 18.38], [1.82, 6.902, 22.136], [4.858, 6.051, 18.268], [7.07, 8.199, 22.505], [1.905, 9.884, 16.511], [5.319, 8.155, 20.549], [7.065, 0.51, 22.554], [1.855, 3.031, 18.156], [5.657, 2.071, 14.742], [5.264, 0.171, 13.712], [5.999, 7.736, 14.662], [0.251, 0.19, 12.445], [1.31, 0.831, 14.236], [0.811, 3.947, 13.186], [5.087, 1.73, 19.06], [8.084, 4.942, 13.979], [8.794, 4.949, 17.282], [4.223, 9.909, 16.465], [7.664, 5.116, 12.022], [9.144, 8.085, 12.167], [7.244, 0.628, 16.396], [5.084, 4.712, 16.087]]}, "notes_on_the_results": {"known_limit": "Where our DFT code holds a lanthanide's 4f shell in the core, it uses pslibrary's PAW files with an added f projector. That projector was set by agreement with VASP, so a repeat in VASP isn't wholly independent. "}, "run_times": ["melt and quench of 2 cells with the learned potential PET-MAD, 64 runs (158 atoms): 2,025 to 6,160 s each on 4 vCPUs (AMD EPYC, Intel Xeon).", "r²SCAN relaxation in our DFT code, 128 runs (158 atoms): 114 to 981 s each on 16 vCPUs (AMD EPYC, Intel Xeon).", "HSE06 single point in our DFT code, 4 runs (158 atoms): 711 to 928 s each on 16 vCPUs (Intel Xeon)."]}